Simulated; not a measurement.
{"series": "CH3C(C)NH2*, on the clean faces of conductors", "what_changes": "the face", "about": "These values are gathered from the members' own records, and the series may have further members that aren't given here. A pair of members is compared in the methods that have both. The methods disagree on it if two put it in opposite orders, each by more than any stated margin, and it's otherwise too close to tell if one is within that margin. Signs are counted likewise. A percentage is null where the mean size is within the margin. Agreement between methods doesn't show that they're right.", "quantities": [{"quantity": "the energy of 3 CH4(g) + NH3(g) → CH3C(C)NH2* + 5 H2(g), in eV", "methods_and_checks": ["Plane-wave PAW DFT. rev-vdW-DF2 made the structures and vibrations, from starts that learned potentials proposed, and r²SCAN+rVV10, optB88-vdW and RPBE are single points on those structures. optB88-vdW is close kin to rev-vdW-DF2, so their agreement shows little, and RPBE has no dispersion, so it binds large fragments too weakly. A star marks what is adsorbed. Each fragment is alone in its cell on a clean face, where a film that grows is crowded and rough. Energies are electronic, with no zero-point energy unless they say so. Against 9 binding energies of H, O and small molecules on Ru, Rh and Ir, derived from measurements, the mean absolute error was 0.33 eV (29% of the mean size) in rev-vdW-DF2, 0.49 (43%) in r²SCAN+rVV10, 0.33 (29%) in optB88-vdW and 0.29 (25%) in RPBE. In rev-vdW-DF2, all of them were too strong. RPBE's error is mostly that of NH₃ and two alkanes, which it binds too weakly or not at all. In rev-vdW-DF2, 7 differences between them of over 0.2 eV (0.61 on average) were 25% off, and 100% had the right sign. So rev-vdW-DF2 missed our pass mark (0.2 eV and 25%, with differences under 50% off and 85% right in sign). Trends between faces are barely tested. No measured case had a halogen, a precursor or a large ligand, or was on Mo or a compound."], "members": [{"member": "Co(0001)", "rev-vdW-DF2": 2.52, "r²SCAN+rVV10": 3.2, "optB88-vdW": 2.57, "RPBE": 4.14}, {"member": "CoSi₂(110)", "rev-vdW-DF2": 2.82, "r²SCAN+rVV10": 3.15, "optB88-vdW": 2.73, "RPBE": 3.89}, {"member": "Pt(111)", "rev-vdW-DF2": 1.9, "r²SCAN+rVV10": 2.07, "optB88-vdW": 1.95, "RPBE": 3.28}, {"member": "Rh(111)", "rev-vdW-DF2": 1.97, "r²SCAN+rVV10": 2.16, "optB88-vdW": 2.06, "RPBE": 3.55}], "agreement": {"margin": 0.05, "all methods but RPBE": {"on_each_member's_sign": {"agree": 4, "disagree": 0}, "on_each_pair's_order": {"agree": 5, "disagree": 0, "too_close_to_tell": 1}}, "all methods": {"on_each_member's_sign": {"agree": 4, "disagree": 0}, "on_each_pair's_order": {"agree": 5, "disagree": 1}}, "r²SCAN+rVV10 against rev-vdW-DF2": {"on_each_member's_sign": {"agree": 4, "disagree": 0}, "on_each_pair's_order": {"agree": 5, "disagree": 0, "too_close_to_tell": 1}, "mean_difference": 0.343, "mean_absolute_difference_as_percent_of_the_mean_size": 14.9, "mean_absolute_difference_in_changes_between_members_as_percent_of_their_mean_size": 50.5}, "optB88-vdW against rev-vdW-DF2": {"on_each_member's_sign": {"agree": 4, "disagree": 0}, "on_each_pair's_order": {"agree": 6, "disagree": 0}, "mean_difference": 0.025, "mean_absolute_difference_as_percent_of_the_mean_size": 3.0, "mean_absolute_difference_in_changes_between_members_as_percent_of_their_mean_size": 16.3}, "RPBE against rev-vdW-DF2": {"on_each_member's_sign": {"agree": 4, "disagree": 0}, "on_each_pair's_order": {"agree": 5, "disagree": 1}, "mean_difference": 1.41, "mean_absolute_difference_as_percent_of_the_mean_size": 61.3, "mean_absolute_difference_in_changes_between_members_as_percent_of_their_mean_size": 55.9}}}]}